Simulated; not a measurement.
{"formula": "NbO(PO4)", "space_group": "Pna2_1", "property": "vacancy", "of": {"defect": "O vacancy", "site": ["O", "4a", 0.1221, 0.3363, 0.7078], "charge": 0}, "method": {"name": "r²SCAN supercell, relaxed in a fixed cell", "program": "dft", "known_error": "In 25 pure metals the vacancy's energy was 0.3 eV from the measured one on average and up to 1.1 eV off, and O's in twelve oxides 0.8 eV and up to 1.9; no alloy or metallic compound was checked, and of magnetic compounds only two oxides, whose O vacancies were 0.3 and 0.9 eV too high."}, "notes": ["It is in a supercell of 112 atoms that repeats every 12.6 Å.", "In the compound the chemical potential of O is at most its element's, and wherever it is lower, the vacancy costs less by as much.", "Only the neutral defect was calculated, though in a crystal with a gap a charged one may cost less.", "An element's sites are numbered in the order in which the structure lists them.", "The remaining notes are on the crystal's structure and ground state.", "The gap in r²SCAN is typically 20 to 30% too narrow, by our tests."], "values": {"formation_energy_with_its_atom_put_in_its_element_eV": 4.63, "the_same_with_no_atom_moved_eV": 5.45, "element_as": "O₂ molecules", "change_of_net_moment_muB": 0.0}, "structure": {"cell": {"a": 11.329, "b": 6.703, "c": 5.35}, "sites": [["Nb", "4a", 0.0624, 0.1676, 0], ["P", "4a", 0.154, 0.4716, 0.4895], ["O", "4a", 0.005, 0.017, 0.2723], ["O", "4a", 0.082, 0.6652, 0.5008], ["O", "4a", 0.1221, 0.3363, 0.7078], ["O", "4a", 0.1329, 0.3696, 0.2394], ["O", "4a", 0.2147, 0.0272, 0.0063]], "relaxed_in": "r²SCAN", "starting_structure": "a calculated one from the Materials Project"}, "ground_state": {"method": "r²SCAN", "program": "dft", "energy_above_hull_meV_per_atom": 0, "magnetic_order": "none"}, "notes_on_the_results": {"notes": ["Of the sites that DFT relaxed, the cheapest is O3.", "Relaxing moves the nearest atom, P, by 0.42 Å inwards. The distances that shorten by 0.4 Å or more, to under 3.6 Å, are 2 O–P from 3.98 to 3.36 Å, 4 O–O from 4.16 to 3.31 Å, 3 O–O from 4.16 to 3.39 Å, 1 O–O from 3.94 to 3.52 Å and 1 O–O from 4.16 to 3.53 Å.", "The crystal's gap in r²SCAN is 2.90 eV, and the vacancy leaves 2.0 electrons in it, about 0.8 eV above the valence band.", "The vacancy is set against the supercell relaxed without it, which lies 0.10 eV under the undistorted crystal. A learned potential (PET-OMat) gave DFT its first guesses, and looked for other minima only at other sites. From the undistorted crystal, DFT reached the same energy. Also relaxed: O4, 0.03 eV higher (its largest move is P's 0.34 Å and its highest filled level lies about 0.8 eV above the valence band); O2, 0.14 eV higher (its largest move is O's 0.44 Å, its shortest new contact is Nb–P at 3.01 Å and its highest filled level lies about 0.6 eV above the valence band); O5, 0.32 eV higher (its largest move is O's 0.44 Å and its highest filled level lies about 0.6 eV above the valence band); O1, 0.83 eV higher."]}, "run_times": {"this_property": ["The learned potential PET-OMat, relaxations of a supercell with a vacancy (111 atoms, 5 defect positions): 7.0 min on 16 vCPUs (Intel Xeon).", "r²SCAN relaxation in a fixed cell, 13 runs (4 k-points): from 34 s to 1.7 min (both of those: 111 atoms, spin-polarised, 5 steps) on 16 vCPUs, summing to 16 min.", "r²SCAN single point, 33 runs: from 12 s (111 atoms, 4 k-points) to 2.3 min (111 atoms, 16 k-points) on 16 vCPUs, summing to 32 min.", "r²SCAN single point, 2 runs (28 atoms): 25 s (16 k-points) and 62 s (64 k-points) on 4 vCPUs (Intel Xeon).", "Together these used 15 vCPU-hours.", "Its runs, timed or not, include those on the perfect crystal, but not any shared ones behind its element's energy."]}}